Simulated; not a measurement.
{"material": "A free film of monoclinic (P2₁/c) Hf0.5Zr0.5O2 with (111) faces, 6 layers of cations thick, at its crystal's own lattice, bare, doped with 1 × (2 Gd for Hf and 1 O vacancy) in the cell", "series": ["A free film of Hf0.5Zr0.5O2, 6 layers of cations thick, with 4 in each, at its crystal's own lattice, doped with 1 × (2 Gd for Hf and 1 O vacancy) in the cell. What changes is the phase and its face.", "A free film of a compound in the phase monoclinic (P2₁/c) with (111) faces, 6 layers of cations thick, at its crystal's own lattice, bare, doped with 1 × (2 Gd for the host's cation and 1 O vacancy) in the cell. What changes is the compound.", "A free film of monoclinic (P2₁/c) Hf0.5Zr0.5O2 with (111) faces, 6 layers of cations thick, at its crystal's own lattice, bare, doped with 1 × (a dopant's neutral group) in the cell. What changes is the dopant."], "method": "Plane-wave PAW DFT in VASP 6.6.1, with static nuclei and a 600 eV cutoff, on a neutral periodic film of Zr12Hf10Gd2O47 with 14 Å of vacuum and a dipole correction. It was cut from the crystal's r²SCAN+rVV10 structure (indexed on a cell of 5.107, 5.209 and 5.268 Å at 90.0°, 99.2° and 90.0°), with a face of 7.295 × 7.409 Å at 115.0°. Hf and Zr fill alternate planes, which cross the film. The 4f shell of Gd is held in the core. Energies are on a 1×2 k-mesh that is shifted off Γ. Levels are on a 2×2 one with Γ, which can miss a band's edge, and so are HSE06's energies, as differences from r²SCAN+rVV10's. One-shot HSE06 is HSE06's energy and levels on r²SCAN+rVV10's orbitals, without self-consistency. There is no vibrational energy, substrate or electrode. The cell has 24 cation sites, 4 in each layer, so the dopants aren't dilute. At each depth the learned potential PET-MAD, with an electrostatic term of ours, searched their sites and surroundings, from the undoped film's r²SCAN+rVV10 structure. The dopants stay in the named layers of cations, or for an anion beside them, and anything that only balances their charge may lie about a layer further. The middle is only 2 layers under a face's, so it isn't the bulk. It is both central layers, which dopants may share, so the sign of the vacuum's step there can depend on which the search took. A dopant may also take a Zr's place, and that Zr then takes a nearby Hf's in its layer. r²SCAN+rVV10 relaxed the lowest few, with every atom free and steps from PET-MAD, and the other functionals' values are single points on the lowest that keeps the phase, or failing that the lowest. For the solution energy the undoped film takes up 2 cations of bixbyite Gd2O3 and gives off 2 cations of monoclinic HfO2. By our own mark, a doped film keeps its phase if the bonds of the half of its cations that lie furthest from the dopants are, as vectors, within 0.16 Å of the undoped film's on average.", "known_errors": ["r²SCAN+rVV10's segregation energies, against 4 estimated from annealed surfaces (Y in ZrO2 and Al2O3, Ca in MgO and Mg in Al2O3): 143% off on average (our mark is 50%), and 3 are too large in size; 4 of 4 have the right sign. This missed our marks. Their trends across dopants, and the solution energies, are unchecked.", "The crystals' ionisation energies in HSE06, one-shot or self-consistent, against 9 from photoemission on oxides and GaN: 7% off on average (our mark is 10%), and 3 are too large in size; the changes between them are 71% off (mark 50%), and 24 of 27 go the right way. This missed our marks.", "A search with twice the effort, from another seed, found a lower form, by over 0.05 eV a cell, in 3 of 35 of the dopants' depths that keep their phase. The largest gain was 1.05 eV a cell, or 70% of their mean solution energy.", "In PBEsol, Quantum ESPRESSO's energies for each area differ from VASP's by 1.1% on average, in 82 of our bare films.", "On average over the 306 of our bare Hf0.5Zr0.5O2 films that had both, one-shot HSE06 differs from self-consistent HSE06 by 0.2% in the energy for each area, +0.05 eV (+0.6%) in the ionisation energy and +0.13 eV (+2.4%) in the gap.", "A dopant's own empty level may be further off. One-shot gaps are wider than self-consistent ones by 10% in TiO2, 32% in CeO2, and within 5% of them in our other compounds that had both.", "A doped film often has several nearly tied forms, and which is lowest can change the vacuum's step by 1 eV, or as much as its whole size."], "thickness_at_the_crystal's_density_nm": 1.69, "segregation_energy_eV_per_Gd": {"about": "The film's energy with the dopants there, over that with them in its middle.", "in the top layer": {"r²SCAN+rVV10": -1.116, "r²SCAN": -1.075, "PBEsol": -0.993, "LDA": -1.026, "one-shot HSE06": -1.027, "methods_agree_on_the_sign": "yes"}, "in the second layer": {"r²SCAN+rVV10": -0.631, "r²SCAN": -0.627, "PBEsol": -0.584, "LDA": -0.594, "one-shot HSE06": -0.619, "methods_agree_on_the_sign": "yes"}}, "about_the_edges": "Against the vacuum beside each face. The film's own edges are its last filled and first empty levels, wherever in the film they lie.", "the_undoped_film's_own_edges_eV": {"r²SCAN+rVV10": {"top": {"ionisation_energy": 7.12, "electron_affinity": 2.91}, "bottom": {"ionisation_energy": 7.14, "electron_affinity": 2.93}, "gap": 4.21}, "one-shot HSE06": {"top": {"ionisation_energy": 7.87, "electron_affinity": 2.46}, "bottom": {"ionisation_energy": 7.89, "electron_affinity": 2.48}, "gap": 5.41}}, "about_the_sites": "Coordinations are Hoppe's effective ones, with their weighted bond lengths, and charges are Bader's. A vacancy's place is the undoped film's O site that is left over when the others are paired with the doped film's anions. Those often move so that two or more sites share the vacancy, and another of them, a few Å away, could then as well have been given.", "with_the_dopants": {"in the top layer": {"search": "PET-MAD relaxed 797 starts, of which 0 left the phase, and r²SCAN+rVV10 relaxed 2. Of PET-MAD's starts, 1 came from the forms that like dopants or hosts take. The others ended +0.33 eV from this one.", "r²SCAN+rVV10_change_in_the_bonds_far_from_them_A": 0.01, "that_change_in_each_layer_from_the_top_A": [0.43, 0.19, 0.04, 0.01, 0.01, 0.0], "solution_energy_eV_per_Gd": {"r²SCAN+rVV10": -0.436, "r²SCAN": -0.403, "PBEsol": -0.362, "LDA": -0.391, "one-shot HSE06": -0.379, "methods_agree_on_the_sign": "yes"}, "change_from_the_undoped_film_in_the_top's_vacuum_over_the_bottom's_eV": {"r²SCAN+rVV10": -0.34, "r²SCAN": -0.34, "PBEsol": -0.34, "LDA": -0.34}, "the_film's_own_edges_eV": {"r²SCAN+rVV10": {"top": {"ionisation_energy": 6.66, "electron_affinity": 2.52}, "bottom": {"ionisation_energy": 7.02, "electron_affinity": 2.88}, "gap": 4.14}, "one-shot HSE06": {"top": {"ionisation_energy": 7.42, "electron_affinity": 2.07}, "bottom": {"ionisation_energy": 7.78, "electron_affinity": 2.43}, "gap": 5.35}}, "r²SCAN+rVV10_sites": [{"what": "Gd", "depth_under_the_top_layer_A": -0.04, "coordination": 6.0, "bond_A": 2.331, "bader_charge_e": 2.14}, {"what": "Gd", "depth_under_the_top_layer_A": -0.12, "distances_to_those_before_A": [3.68], "coordination": 5.2, "bond_A": 2.294, "bader_charge_e": 2.13}, {"what": "O vacancy", "depth_under_the_top_layer_A": -0.99, "distances_to_those_before_A": [3.51, 1.9]}]}, "in the second layer": {"search": "PET-MAD relaxed 802 starts, of which 0 left the phase, and r²SCAN+rVV10 relaxed 3. Of PET-MAD's starts, 3 came from the forms that like dopants or hosts take. The others ended +0.00 and +0.36 eV from this one.", "r²SCAN+rVV10_change_in_the_bonds_far_from_them_A": 0.05, "that_change_in_each_layer_from_the_top_A": [0.44, 0.4, 0.18, 0.09, 0.04, 0.02], "solution_energy_eV_per_Gd": {"r²SCAN+rVV10": 0.049, "r²SCAN": 0.045, "PBEsol": 0.048, "LDA": 0.041, "one-shot HSE06": 0.029, "methods_agree_on_the_sign": "too close to tell"}, "change_from_the_undoped_film_in_the_top's_vacuum_over_the_bottom's_eV": {"r²SCAN+rVV10": -0.79, "r²SCAN": -0.79, "PBEsol": -0.72, "LDA": -0.71}, "the_film's_own_edges_eV": {"r²SCAN+rVV10": {"top": {"ionisation_energy": 6.37, "electron_affinity": 2.53}, "bottom": {"ionisation_energy": 7.17, "electron_affinity": 3.34}, "gap": 3.84}, "one-shot HSE06": {"top": {"ionisation_energy": 7.12, "electron_affinity": 2.14}, "bottom": {"ionisation_energy": 7.92, "electron_affinity": 2.94}, "gap": 4.98}}, "r²SCAN+rVV10_sites": [{"what": "Gd", "depth_under_the_top_layer_A": 2.81, "coordination": 6.6, "bond_A": 2.311, "bader_charge_e": 2.12}, {"what": "Gd", "depth_under_the_top_layer_A": 2.76, "distances_to_those_before_A": [3.57], "coordination": 6.8, "bond_A": 2.341, "bader_charge_e": 2.14}, {"what": "O vacancy", "depth_under_the_top_layer_A": 1.33, "distances_to_those_before_A": [3.7, 3.54]}]}, "in the middle": {"search": "PET-MAD relaxed 817 starts, of which 15 left the phase, and r²SCAN+rVV10 relaxed 3. Of PET-MAD's starts, 4 came from the forms that like dopants or hosts take. The others ended +0.28 and +0.30 eV from this one.", "r²SCAN+rVV10_change_in_the_bonds_far_from_them_A": 0.06, "that_change_in_each_layer_from_the_top_A": [0.03, 0.06, 0.26, 0.36, 0.16, 0.08], "solution_energy_eV_per_Gd": {"r²SCAN+rVV10": 0.68, "r²SCAN": 0.671, "PBEsol": 0.632, "LDA": 0.635, "one-shot HSE06": 0.648, "methods_agree_on_the_sign": "yes"}, "change_from_the_undoped_film_in_the_top's_vacuum_over_the_bottom's_eV": {"r²SCAN+rVV10": 0.25, "r²SCAN": 0.25, "PBEsol": 0.23, "LDA": 0.24}, "the_film's_own_edges_eV": {"r²SCAN+rVV10": {"top": {"ionisation_energy": 7.12, "electron_affinity": 3.09}, "bottom": {"ionisation_energy": 6.89, "electron_affinity": 2.86}, "gap": 4.03}, "one-shot HSE06": {"top": {"ionisation_energy": 7.87, "electron_affinity": 2.67}, "bottom": {"ionisation_energy": 7.64, "electron_affinity": 2.44}, "gap": 5.2}}, "r²SCAN+rVV10_sites": [{"what": "Gd", "depth_under_the_top_layer_A": 8.56, "coordination": 5.9, "bond_A": 2.27, "bader_charge_e": 2.1}, {"what": "Gd", "depth_under_the_top_layer_A": 5.84, "distances_to_those_before_A": [3.61], "coordination": 6.7, "bond_A": 2.311, "bader_charge_e": 2.12}, {"what": "O vacancy", "depth_under_the_top_layer_A": 7.88, "distances_to_those_before_A": [1.93, 4.22]}]}}, "r²SCAN+rVV10_structure_with_the_dopants_in_the_top_layer": {"cell_A": [[7.295, 0.0, 0.0], [-3.13, 6.715, 0.0], [0.0, 0.0, 30.3]], "fractional_positions": {"O": "0.1995 0.3176 0.7695; 0.6424 0.6864 0.7671; 0.5979 0.2123 0.7602; 0.1349 0.7545 0.7481; 0.8262 0.0315 0.7169; 0.7672 0.5209 0.7020; 0.3981 0.5992 0.6978; 0.3257 0.2285 0.6824; 0.9896 0.3535 0.6687; 0.5221 0.9913 0.6660; 0.9590 0.8548 0.6599; 0.1822 0.6852 0.6235; 0.5788 0.5187 0.6175; 0.1261 0.1695 0.6091; 0.7711 0.2682 0.6024; 0.6989 0.9063 0.5878; 0.3545 0.0152 0.5767; 0.9039 0.6639 0.5702; 0.3035 0.5083 0.5641; 0.5426 0.3404 0.5295; 0.9407 0.1778 0.5230; 0.4903 0.8292 0.5170; 0.1495 0.9349 0.5074; 0.0580 0.5638 0.4934; 0.7165 0.6725 0.4852; 0.2659 0.3261 0.4762; 0.6654 0.1658 0.4707; 0.9060 0.9993 0.4365; 0.3040 0.8349 0.4307; 0.8518 0.4860 0.4225; 0.5127 0.5938 0.4141; 0.4261 0.2279 0.3999; 0.0806 0.3319 0.3910; 0.6280 0.9774 0.3837; 0.0295 0.8240 0.3777; 0.2642 0.6600 0.3430; 0.6678 0.5063 0.3364; 0.2163 0.1455 0.3298; 0.8637 0.2455 0.3224; 0.8084 0.8872 0.3059; 0.4476 0.9912 0.3013; 0.9859 0.6166 0.2847; 0.3833 0.4842 0.2841; 0.6118 0.3132 0.2480; 0.0360 0.1829 0.2412; 0.5885 0.8045 0.2398; 0.2391 0.9092 0.2305", "Gd": "0.9399 0.3533 0.7416; 0.4804 0.8816 0.7390", "Zr": "0.4574 0.3912 0.7406; 0.8958 0.7952 0.7299; 0.2947 0.4630 0.6410; 0.8577 0.5343 0.6356; 0.6573 0.1220 0.5445; 0.2185 0.1969 0.5415; 0.0175 0.7800 0.4512; 0.5822 0.8513 0.4488; 0.3767 0.4395 0.3576; 0.9453 0.5111 0.3537; 0.7603 0.1008 0.2636; 0.2959 0.1598 0.2616", "Hf": "0.8160 0.0626 0.6453; 0.2655 0.9956 0.6408; 0.6243 0.6494 0.5531; 0.1884 0.7195 0.5491; 0.9868 0.3082 0.4583; 0.5528 0.3824 0.4565; 0.3518 0.9691 0.3670; 0.9135 0.0374 0.3630; 0.7015 0.6134 0.2731; 0.2971 0.7256 0.2710"}}, "run_times": ["a crystal's r²SCAN+rVV10 relaxation in VASP, with steps from PET-MAD, 2 runs (12 atoms): 255 to 473 s each on 16 vCPUs (AMD EPYC).", "a search of the faces with the learned potential PET-MAD, 2 runs (72 atoms): 347 to 479 s each on 16 vCPUs (AMD EPYC, Intel Xeon).", "a film's r²SCAN+rVV10 relaxation in VASP, with steps from PET-MAD, 9 runs (71 to 72 atoms): 765 to 1,875 s each on 16 vCPUs (AMD EPYC, Intel Xeon).", "a search of the dopants' sites with the learned potential PET-MAD, 12 runs (71 atoms): 255 to 496 s each on 32 vCPUs (AMD EPYC, Intel Xeon).", "a search of the dopants' sites with the learned potential PET-MAD, 3 runs (71 atoms): 42 to 94 s each on 8 vCPUs (AMD EPYC).", "a film's single points in VASP, in r²SCAN+rVV10, r²SCAN, PBEsol and the LDA, with Bader's charges by critic2, 4 runs (71 to 72 atoms): 1,574 to 1,982 s each on 16 vCPUs (AMD EPYC).", "a film's one-shot HSE06 single point in VASP, after one in r²SCAN+rVV10, 4 runs (71 to 72 atoms): 1,152 to 2,149 s each on 32 vCPUs (AMD EPYC, Intel Xeon).", "a crystal's single points in VASP, in r²SCAN+rVV10, r²SCAN, PBEsol and the LDA, with Bader's charges by critic2 (12 atoms): 268 s on 8 vCPUs (AMD EPYC).", "a crystal's one-shot HSE06 single point in VASP, after one in r²SCAN+rVV10, 2 runs (12 atoms): 135 to 264 s each on 8 vCPUs (AMD EPYC).", "a crystal's r²SCAN+rVV10 relaxation in VASP, with steps from PET-MAD (40 atoms): 1,020 s on 32 vCPUs (Intel Xeon).", "a crystal's single points in VASP, in r²SCAN+rVV10, r²SCAN, PBEsol and the LDA, with Bader's charges by critic2 (40 atoms): 700 s on 32 vCPUs (AMD EPYC).", "a crystal's one-shot HSE06 single point in VASP, after one in r²SCAN+rVV10 (40 atoms): 790 s on 16 vCPUs (AMD EPYC).", "a crystal's single points in VASP, in r²SCAN+rVV10, r²SCAN, PBEsol and the LDA, with Bader's charges by critic2 (12 atoms): 176 s on 16 vCPUs (AMD EPYC)."]}